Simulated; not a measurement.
{"property": "XPS core-level shifts at a defect", "host": "zinc-blende InP", "formula": "InP", "space_group": "F-43m", "defect": "Rh on a site of In", "symbol": "Rh_In(+2)", "charge": 2, "series": ["Core-level shifts of the host's atoms around a guest on a site of In in zinc-blende InP"], "method": "Every value is calculated by DFT, and not measured, in the plane-wave PAW program VASP 6.6.1. The cell has 216 sites, on a lattice from r²SCAN in our DFT code, with one mean-value k-point, a cutoff of 320 eV and the PAW files In, P_GW and Rh_pv. The In that gets a hole has In_d instead, whose d shell is in the valence, both with the hole and without, but not in the relaxation or the table of atoms. The start is the lowest state of this charge in an earlier search of many sites, shapes and spins, in r²SCAN and HSE06. Its relaxation is in the meta-GGA r²SCAN, as a closed shell. That state's bonds, charges and core levels are used to choose at most three atoms, within 5.5 Å of the defect. On that structure, r²SCAN, the screened hybrid HSE06 and the GGA PBEsol give each one's binding energy as the difference of two total energies (ΔSCF), without and with a whole core hole. Its electron leaves the cell, the valence electrons relax, and the atoms and the other core electrons are held. The hole has no spin, and there is no spin–orbit coupling. Such an energy holds a constant of the PAW file, so only its shift is given, from a reference in the same supercell. Our own code aligns each cell with the perfect one by its far atoms' core levels, and takes out the potential of a charged defect's images, as Kumagai and Oba's point charges (Phys. Rev. B 89, 195205) in the crystal's calculated static permittivity. Bader charges are from critic2, with the smooth valence density summed in the whole density's basins, so they can differ from all-electron ones. The warm-ups start from neutral atoms' density, which in a charged cell draws a harmless warning from VASP's mixer (BRMIX).", "definitions": "A positive shift is to a higher binding energy. It's that between two peaks of one sample, with one Fermi level, in the limit of few defects. A defect that moves the Fermi level also moves all the peaks together, which isn't counted. A charged defect's own potential is counted, with no screening by free carriers or by a nearby defect of the other sign. The initial-state part is from the Kohn–Sham core level in the ground state, and the screening part is the rest, which is negative where the electrons screen the hole better than at the reference. The final state is the one that an SCF with a closed shell reached, and there are no satellites, widths or intensities. Few atoms lie beside a dilute defect, so a shift doesn't show that its peak could be seen. A small v is a vacancy.", "lab_check": "This method missed its lab check, whose mark was a mean miss of 25%. On 36 shifts of a host's atom with one or two known bonds changed, r²SCAN's mean miss was 0.63 eV, or 56% of the measured shifts' mean size (59% in HSE06 and 52% in PBEsol). Of the 34 that were measured at 0.3 eV or more, it gave 33 the right sign and 1 almost no shift, but it gave the smaller shift of Si–H in silicon the wrong sign. All are lines of O, C, Si, Ge or As, so no metal's line was checked, and none was measured at a lone defect in a bulk crystal. They are of the same bond at a surface, at an interface or in a film, where its strain, screening and charge differ. Our shift was too large in 13 of the 14 where our defect was charged (mostly O–H), and too small in 15 of the 22 where it was neutral. On 6 shifts between two forms of a guest, mostly in heavily doped or implanted samples, r²SCAN's mean miss was 2.55 eV (89%), with every sign right. Most of that miss is from two shifts in SiO₂ between forms of opposite charge, which it made about 2.5 times too large.", "known_error": "In our tests in r²SCAN, a cell about twice as large moved 35 shifts at 16 charged defects by a mean 0.02 eV (1.5% of their mean size) and at most 0.08, and 12 shifts at 6 neutral ones by a mean 0.04 eV (6%) and at most 0.15, at a deep defect in silicon. A cutoff of 600 eV with harder PAW files for the light elements moved 20 shifts by a mean 0.01 eV (0.7%). Like atoms' core levels in the perfect cells differ by up to 0.04 eV, and mostly by under 0.01, so a shift of under 0.1 eV means little. Searching 47 defects again, with three times the random moves, found a state that was over 0.1 eV lower at 5 of their 154 stable charges (3%), all in oxides.", "notes": ["Rh's own line isn't given, as this defect is the reference for Rh's other forms in this crystal.", "With one k-point, atoms that should be alike beside a deep defect in silicon can differ in their places and shifts, and the most shifted of them is the one given. This host's narrow gap probably gives it the same error.", "In our tests on a few gas molecules, the frozen core of this PAW file for P made P 2p shifts about 8% larger than all-electron ΔSCF's in PySCF."], "lines": [{"line": "P 2p", "atom": "P2", "which": "the P whose bonds the defect changes most, or one of several such, which is on or near a site of its own, 2.3 Å from the nearest part of the defect", "neighbours_in_r²SCAN": "1 Rh at 2.27 Å and 3 In at 2.65 Å", "Bader_charge_in_r²SCAN_e": -0.5, "against": "the line of P in the perfect crystal", "note": "With the hole the lowest empty level lies only 0.08 eV in r²SCAN and 0.05 eV in PBEsol above the highest filled one, at this k-point. So some charge may have fallen towards that hole, or another final state may lie close by, and this shift is less sure.", "shift_eV": {"r²SCAN": 0.91, "HSE06": 1.03, "PBEsol": 0.8}, "agreement_between_methods": "The three methods agree on the sign. They span 0.23 eV, or 25% of their mean size.", "parts_in_r²SCAN_eV": {"initial_state": 1.19, "screening": -0.28}, "alignment_and_images_included_in_r²SCAN_eV": 0.3, "reference_sites_in_r²SCAN": [{"neighbours": "4 In at 2.56 Å", "Bader_charge_e": -0.82}]}, {"line": "In 3d", "atom": "In6", "which": "of the In at and around the defect, the one with the largest initial-state shift, which is on or near a site of its own, 4.1 Å from the nearest part of the defect", "neighbours_in_r²SCAN": "4 P at 2.55 to 2.65 Å", "Bader_charge_in_r²SCAN_e": 0.81, "against": "the line of In in the perfect crystal", "shift_eV": {"r²SCAN": 0.39, "HSE06": 0.44, "PBEsol": 0.34}, "agreement_between_methods": "The three methods agree on the sign. They span 0.10 eV, or 26% of their mean size.", "parts_in_r²SCAN_eV": {"initial_state": 0.46, "screening": -0.07}, "alignment_and_images_included_in_r²SCAN_eV": 0.29, "reference_sites_in_r²SCAN": [{"neighbours": "4 P at 2.56 Å", "Bader_charge_e": 0.82}]}], "structure_in_r²SCAN": {"shape": "One Rh lies on a 4-fold site of In, with 4 P at 2.27 to 2.28 Å.", "largest_force_eV_per_Å": 0.02, "triplet_above_the_closed_shell_at_this_structure_and_k_point_eV": 0.54, "nearest_and_most_shifted_atoms": {"columns": "atom, x, y and z (Å from the defect's middle), Bader charge (e), and initial-state shift (eV; In 3d and P 2p) from its own site in the perfect crystal, or for one of the defect's own atoms from its reference. The initial-state shifts of In are rough here, with the d shell frozen, which has moved them by up to 0.6 eV, or more than their size", "rows": ["Rh1 0.000 0.000 0.000 -0.09 –", "P2 -1.309 1.311 -1.311 -0.50 +1.19", "P3 1.305 -1.304 -1.334 -0.52 +1.14", "P4 1.306 1.334 1.304 -0.52 +1.14", "P5 -1.334 -1.306 1.305 -0.52 +1.14", "In6 2.915 -0.022 2.914 +0.81 +0.51", "In7 2.914 -2.915 0.021 +0.81 +0.51", "In8 0.021 -2.915 2.914 +0.81 +0.51", "In9 -0.040 2.936 2.921 +0.81 +0.49", "In10 -2.936 0.039 2.921 +0.81 +0.49", "In11 -0.040 -2.921 -2.936 +0.81 +0.49", "In12 -2.936 -2.921 -0.040 +0.81 +0.49", "In13 2.922 2.936 -0.040 +0.81 +0.49", "In14 2.922 0.040 -2.937 +0.81 +0.49", "In15 -2.930 2.930 0.030 +0.81 +0.51", "In16 -2.929 -0.030 -2.930 +0.81 +0.51"]}, "primitive_cell_Å": ["2.9534 -2.9534 0.0000", "-2.9534 0.0000 -2.9533", "2.9534 2.9534 0.0000"], "supercell_matrix": [[-3, -6, -3], [-3, 0, 3], [-3, 0, -3]], "nearest_image_Å": 17.7}, "run_times": ["r²SCAN relaxation in VASP, with core levels and a triplet's single point (216 atoms): 1,272 s on 16 vCPUs (Intel Xeon).", "r²SCAN relaxation of the perfect cell in VASP, with core levels (216 atoms): 286 s on 16 vCPUs (Intel Xeon).", "r²SCAN single point in VASP, and its Bader charges in critic2, 2 runs (216 atoms): 446 to 1,067 s each on 16 vCPUs (AMD EPYC).", "r²SCAN single points without a core hole and with each, in VASP, from a semilocal warm-up, 4 runs (216 atoms): 763 to 1,164 s each on 16 vCPUs (AMD EPYC, Intel Xeon).", "HSE06 single point without a core hole, in VASP, from a semilocal warm-up, 4 runs (216 atoms): 2,159 to 2,700 s each on 16 vCPUs (AMD EPYC, Intel Xeon).", "HSE06 single point with a core hole, in VASP, from a semilocal warm-up, 4 runs (216 atoms): 2,009 to 2,738 s each on 16 vCPUs (AMD EPYC, Intel Xeon).", "PBEsol single points without a core hole and with each, in VASP, from a semilocal warm-up, 4 runs (216 atoms): 291 to 674 s each on 16 vCPUs (AMD EPYC, Intel Xeon).", "PBEsol single point without a core hole, in VASP, from a semilocal warm-up (216 atoms): 126 s on 16 vCPUs (Intel Xeon)."]}